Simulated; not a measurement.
{"formula": "PrZnGa", "space_group": "P6_3/mmc", "property": "phonon spectrum", "method": {"name": "harmonic phonons by finite displacements in r²SCAN", "program": "Our DFT code for the forces and phonopy 4.13 for the interpolation, with our own scripts for the force constants and sums", "known_error": "In our tests of r²SCAN, 11 of 136 crystals with a measured structure had an imaginary mode, and in 7 crystals whose lowest mode was at 20i to 73i cm⁻¹, VASP's lay within 9 cm⁻¹ of it."}, "notes": ["The force constants are from frozen waves at 8 distinct wavevectors, on a superlattice that is at least 15 Å across.", "The electrons are smeared by 0.15 eV, which weakens any anomaly that comes from the Fermi surface.", "The zone's boundary is listed only where a wave doubles the cell.", "In a metal an imaginary mode can depend on the functional: in our test on a compound without moments, one of about 70i cm⁻¹ in r²SCAN was a real 75 in PBEsol.", "The k-points can move a metal's low modes far: in our tests a denser mesh raised one by half in one metal, and made a large imaginary one real in another.", "The dispersion's lines are in the reciprocal axes of the conventional cell, and run from Γ up to the wave that doubles the primitive cell. A point with * is interpolated, which is least sure for the lowest branches, and can make a real mode imaginary.", "A negative frequency is an imaginary one.", "Our tests of these vibrations against measurement had no crystal with a partly filled 4f shell in the core.", "The remaining notes are on the crystal's structure and ground state.", "A real form can lie above another if it is made at high pressure or temperature. DFT can also misrank two forms, as r²SCAN puts rutile above anatase, and hcp Co above bcc.", "Pr is calculated as trivalent, with its 4f electrons held in the core, so their moment and levels are left out. Its PAW file is pslibrary's, regenerated with an added f projector that was set by agreement with VASP."], "caution": "Some of these results are doubtful; see the notes after them.", "structure": {"cell": {"a": 4.451, "c": 7.843}, "sites": [["Pr", "2a", 0, 0, 0], ["Zn", "2c", "1/3", "2/3", 0.25], ["Ga", "2d", "1/3", "2/3", 0.75]], "relaxed_in": "r²SCAN", "starting_structure": "a calculated one from the Materials Project"}, "values": {"has_imaginary_modes": true, "most_imaginary_frequency_cm-1": -97, "most_imaginary_at": "Γ", "highest_frequency_cm-1": 211, "optical_frequencies_at_gamma_cm-1": [-97, 79, 96, 96, 97, 97, 108, 110, 132, 132, 135, 194, 194, 201, 201], "frequencies_at_zone_boundary_cm-1": {"M": [29, 51, 88, 90, 90, 91, 91, 102, 102, 107, 108, 121, 154, 164, 174, 186, 195, 203], "L": [56, 56, 76, 76, 87, 87, 100, 100, 107, 107, 108, 108, 159, 159, 182, 182, 201, 201], "A": [57, 57, 58, 58, 58, 58, 93, 93, 122, 122, 122, 122, 128, 128, 200, 200, 200, 200]}, "dispersion_cm-1": {"(ζ, 0, 0)": {"ζ = 0": [-97, 0, 0, 0, 79, 95, 95, 97, 97, 108, 110, 132, 132, 135, 194, 194, 201, 201], "ζ = 1/8*": [-82, 31, 31, 49, 62, 96, 100, 101, 106, 108, 109, 130, 131, 135, 194, 194, 200, 202], "ζ = 1/4": [-46, 45, 58, 58, 88, 96, 103, 104, 104, 105, 116, 124, 132, 141, 192, 193, 195, 203], "ζ = 3/8*": [18, 48, 78, 79, 93, 94, 98, 103, 104, 106, 116, 120, 146, 151, 185, 188, 194, 203], "ζ = 1/2": [29, 51, 88, 90, 90, 91, 91, 102, 102, 107, 108, 121, 154, 164, 174, 186, 195, 203]}, "(ζ, ζ, 0)": {"ζ = 0": [-97, 0, 0, 0, 79, 95, 95, 97, 97, 108, 110, 132, 132, 135, 194, 194, 201, 201], "ζ = 1/6*": [-33, 39, 64, 65, 97, 100, 101, 103, 105, 111, 116, 124, 130, 141, 188, 192, 198, 203], "ζ = 1/4": [29, 38, 80, 84, 93, 97, 98, 101, 110, 119, 119, 122, 147, 150, 175, 179, 201, 206], "ζ = 1/3*": [36, 36, 88, 88, 90, 90, 97, 97, 118, 118, 122, 123, 161, 161, 164, 164, 200, 211], "ζ = 1/2": [29, 51, 88, 90, 90, 91, 91, 102, 102, 107, 108, 121, 154, 164, 174, 186, 195, 203]}, "(0, 0, ζ)": {"ζ = 0": [-97, 0, 0, 0, 79, 95, 95, 97, 97, 108, 110, 132, 132, 135, 194, 194, 201, 201], "ζ = 1/8*": [-87, 16, 16, 19, 77, 88, 88, 104, 104, 109, 112, 131, 131, 135, 194, 194, 201, 201], "ζ = 1/4*": [-51, 31, 31, 36, 73, 79, 79, 110, 110, 111, 116, 129, 129, 134, 196, 196, 201, 201], "ζ = 3/8*": [43, 45, 45, 63, 66, 69, 69, 107, 116, 116, 122, 126, 126, 132, 198, 198, 201, 201], "ζ = 1/2": [57, 57, 58, 58, 58, 58, 93, 93, 122, 122, 122, 122, 128, 128, 200, 200, 200, 200]}}, "density_of_states": {"bin_width_cm-1": 20, "percent_of_modes": [0, 4, 7, 8, 19, 24, 8, 7, 3, 11, 8], "percent_imaginary": 1.0}, "mean_frequency_cm-1": null, "zero_point_energy_meV_per_atom": null, "vibrational_entropy_J_per_K_mol_atoms": null, "isochoric_heat_capacity_J_per_K_mol_atoms": null}, "ground_state": {"method": "r²SCAN", "program": "our DFT code", "energy_above_hull_meV_per_atom": 17, "magnetic_order_without_4f_moments": "none"}, "notes_on_the_results": {"notes": ["The imaginary modes weren't calculated again with more k-points, although too few can make one where the bands are steep.", "There are imaginary modes at 2 of the 8 wavevectors that were calculated. The lowest calculated mode is 97i cm⁻¹ at Γ. It has 53% of its kinetic energy on Ga and 47% on Zn, and moves the atoms mostly along c. So the crystal, as calculated, would distort at 0 K, unless zero-point motion prevents it. Heat can make such a structure stable, which harmonic phonons can't show.", "The sums over the modes don't count as values, since they need every mode to be real. With every imaginary mode, which is 1.0% of all, taken as a real one of the same size, the sums over the zone give a mean frequency of 118 cm⁻¹, a zero-point energy of 21.9 meV per atom, and at 298 K an entropy of 42.0 and a heat capacity of 24.2 J/(K·mol of atoms).", "The remaining notes are on the crystal's structure and ground state.", "The crystal lies 17 meV per atom above another structure of this formula, one built by analogy with a form of ErZnGa, in space group P6_3mc."]}, "run_times": {"this_property": ["Our DFT code, r²SCAN single point (6 atoms, 1,152 k-points): 31 s on 4 vCPUs (Intel Xeon).", "Our DFT code, r²SCAN single point, 27 runs: from 28 s (6 atoms, 1,152 k-points) to 6.5 min (24 atoms, 288 k-points) on 16 vCPUs, summing to 59 min.", "phonopy, phonon spectrum and thermal properties from given force constants (6 atoms): 1 s on 4 vCPUs (Intel Xeon).", "phonopy, phonon density of states from given force constants (6 atoms): 2 s on 4 vCPUs (Intel Xeon).", "phonopy, phonon dispersion from given force constants (6 atoms): 1 s on 4 vCPUs (Intel Xeon).", "Together these used 16 vCPU-hours."]}}